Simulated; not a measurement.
{"formula": "Sr5AgAu2", "space_group": "I4/mcm", "property": "orbital make-up of the electronic states", "method": {"name": "r²SCAN, with Löwdin's projections of the states", "program": "our DFT code", "known_error": "In our tests on 61 crystals, our DFT code and VASP agreed within 0.05 eV on a centre and 1 point on a share nine times in ten, but another choice of orbitals often changes a share by 10 to 60% of itself, and typically moves a centre by 0.1 eV, or by 0.3 for an early metal's d and 0.7 for a metal's p."}, "notes": ["Our DFT code projects the states on free atoms' orbitals, made orthogonal by Löwdin's method, and our own script averages over energy, so counts and shares are approximate.", "A shell's centre is the mean energy of the middle 80% of its filled states, over all its element's atoms, and its marks are the means around their 10% and 90% points. Its count includes its share of the bonds, so a formally empty shell has one too.", "Energies are from the Fermi level, and states are counted down to −12 eV. A shell may have gaps between its marks, so its centre is a mean and needn't be a level. Weight in a distant band can pull a mark far out, and the centre too.", "Densities of states are of both spins, and are converged to about 5%, except beside narrow peaks and in dips. Those at the Fermi level are averaged over about 0.1 eV, so beside a steep edge they take in its tail.", "The rest of the states lies in shells that aren't named, such as most elements' outer s, or in no orbital, as between the atoms. Most metals' empty p shells aren't projected on, so their neighbours' counts and shares take in part of that weight.", "The empty d shell of Sr is projected on for the shares, and not for the counts.", "The d shell of Sr is wide enough to take in part of the neighbours' states, so its weight at the Fermi level can be too high.", "These states are calculated without spin–orbit coupling, which would split Au 5d."], "values": {"filled_shells": {"Ag 4d": {"electrons_per_atom": 9.9, "centre_eV": -4.68, "lower_mark_eV": -4.8, "upper_mark_eV": -4.6}, "Au 5d": {"electrons_per_atom": 9.9, "centre_eV": -4.81, "lower_mark_eV": -5.3, "upper_mark_eV": -4.3}}, "states_at_the_fermi_level_per_eV_per_atom": 0.59, "mean_states_per_eV_per_atom_in_ranges_from_the_fermi_level": {"−1.5 to 0 eV": 0.47, "−0.3 to 0 eV": 0.57, "0 to 0.3 eV": 0.65, "0 to 1.5 eV": 0.94}, "shares_at_the_fermi_level_percent": {"Sr 4d": 65, "Au 5d": 2, "Ag 4d": 1, "the rest": 33}, "states_at_the_fermi_level_per_eV_per_atom_of_its_element": {"Sr 4d": 0.61, "Ag 4d": 0.029, "Au 5d": 0.036}}, "structure": {"cell": {"a": 8.361, "c": 15.738}, "sites": [["Sr", "4c", 0, 0, 0], ["Sr", "16l", 0.1688, 0.6688, 0.1402], ["Ag", "4a", 0, 0, 0.25], ["Au", "8h", 0.3743, 0.8743, 0]], "relaxed_in": "r²SCAN", "starting_structure": "a calculated one from the Alexandria database"}, "ground_state": {"method": "r²SCAN", "program": "our DFT code", "energy_above_hull_meV_per_atom": 3, "magnetic_order": "none"}, "notes_on_the_results": {"notes": ["Within 1.5 eV of the Fermi level the density of states, per eV and atom and averaged over about 0.1 eV, is highest (1.50) at +0.75 eV. It stays above half of that from +0.33 to +1.23 eV. Within 1.5 eV of the Fermi level it is lowest (0.19) at +1.35 eV."]}, "run_times": {"this_property": ["Our DFT code, r²SCAN single point with density of states, 2 runs (16 atoms, 5×5×5 k-mesh, 9×9×9 k-mesh for the density of states): 31 to 42 s each on 16 vCPUs (AMD EPYC).", "Of these, the runs added for the analysis of the shells (methods run: r²SCAN) used 8.3 vCPU-minutes.", "Of these, the runs added for the analysis of the Fermi level (methods run: r²SCAN) used 11 vCPU-minutes.", "A calculation may also rest on runs that weren't added for it."]}}